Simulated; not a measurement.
{"formula": "Ho4PdGa12", "space_group": "Im-3m", "property": "phonon-limited electrical resistivity", "method": {"name": "Harmonic phonons and their coupling to the electrons by linear response in r²SCAN, without spin–orbit coupling, and then the Boltzmann equation, whose result our own script scales to the converged plasma energy", "program": "our DFT code", "known_error": "In our tests it gave 0.35 to 1.6 times the measured resistivities of 37 compounds, and typically 0.85 times, but no crystal in those tests has 4f moments."}, "notes": ["The mesh of phonons stands for a supercell 15 Å wide. The electrons' smearing of 0.4 eV, with which the phonons were calculated, can hide a weak charge-density wave. For the sums over the Fermi surface, the phonons and their coupling were interpolated onto a much denser mesh.", "The wire is a square one along an edge of the cubic cell, whose walls scatter every electron diffusely. Wires in other directions may differ: in our two tests on cubic metals, they gave up to 7% more in NiAl, and about twice as much in ReO₃.", "The 4f moments of Ho, which would scatter the carriers too, are left out.", "In our tests on 20 superconductors, λ in r²SCAN was typically 1.5 times the value inferred from experiment.", "The remaining notes are on the crystal's structure and ground state.", "Ho is calculated as trivalent, with its 4f electrons held in the core, so their moment and levels are left out. Its PAW file is pslibrary's, regenerated with an added f projector that was set by agreement with VASP."], "caution": "Some of these results are doubtful; see the notes after them.", "structure": {"cell": {"a": 8.531}, "sites": [["Ho", "8c", 0.25, 0.25, 0.25], ["Pd", "2a", 0, 0, 0], ["Ga", "12d", 0.25, 0, 0.5], ["Ga", "12e", 0.2974, 0, 0]], "relaxed_in": "r²SCAN", "starting_structure": "a calculated one from the Materials Project"}, "values": {"resistivity_300K_microohm_cm": 26, "resistivity_rise_300K_percent_per_K": 0.35, "resistivity_77K_microohm_cm": 4.7, "resistivity_of_8nm_wire_along_best_of_three_axes_300K_microohm_cm": 57, "current_weighted_mean_free_path_300K_nm": 11, "drude_lifetime_300K_fs": 15, "electronic_thermal_conductivity_by_wiedemann_franz_300K_W_per_m_K": 28, "plasma_energy_eV": 3.6, "root_mean_square_fermi_speed_1e6_m_per_s": 0.66, "states_of_both_spins_at_fermi_level_per_eV_per_atom": 0.2, "electron_phonon_coupling_lambda": 0.3, "transport_electron_phonon_coupling": 0.3, "phonon_energy_below_which_half_of_the_transport_coupling_lies_meV": 14, "phonon_energy_below_which_half_of_the_resistivity_at_77K_lies_meV": 12}, "ground_state": {"method": "r²SCAN", "program": "our DFT code", "energy_above_hull_meV_per_atom": 0, "magnetic_order_without_4f_moments": "none"}, "notes_on_the_results": {"notes": ["In μΩ cm, the resistivity is 1207 times the transport coupling, λ_tr, over the square of the plasma energy in eV, times 0.97 for how fully 300 K excites the phonons, and times 0.96 for the rest: the current favours the states that scatter least, and the bands change within kT of the Fermi level. The rise with temperature and the value at 77 K are by Ziman's formula, which at 77 K lay 10 to 80% above the full Boltzmann equation in our tests.", "The mean free path isn't scaled to the converged plasma energy, and its convergence with the mesh for the Fermi surface wasn't checked. With an eighth of the points on the mesh for the Fermi surface, the resistivity comes out 1% lower, and the wire's differs by under 1%. The full mesh's density of states is within 3% of the converged one. The phonons' own mesh wasn't refined."]}, "run_times": {"this_property": ["Our DFT code, r²SCAN single point, 2 runs (17 atoms): 8 s (3×3×3 k-mesh) and 27 s (7×7×7 k-mesh) on 4 vCPUs (Intel Xeon).", "Our DFT code, r²SCAN relaxation (17 atoms, 5×5×5 k-mesh, 2 steps): 5 s on 16 vCPUs (AMD EPYC).", "Our DFT code, r²SCAN DFPT electron–phonon coupling with its ground state, Boltzmann resistivity and Eliashberg equations (17 atoms, 4×4×4 k-mesh, 2×2×2 q-mesh, 12×12×12 fine k- and q-mesh): 47 min on 60 vCPUs (Intel Xeon).", "Together these used 47 vCPU-hours."]}}